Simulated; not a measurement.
{"formula": "AgMgGaSe3", "space_group": "Cm", "property": "surface energy and band edges", "of": {"face": "(1 1 2)", "terminations": ["AgMgGaSe2, with Se at 0.16 Å beneath it as cut", "Se, with AgMgGaSe2 at 0.16 Å beneath it as cut"]}, "method": {"name": "r²SCAN+rVV10 on a slab", "program": "dft"}, "notes": ["The slab's two sides differ, so its energy and stress are their means, and any pair of numbers is in the order of the terminations.", "The slab is bare and stoichiometric. A learned potential (PET-OMat) chose its cut.", "The remaining notes are on the crystal's structure and ground state.", "r²SCAN+rVV10 puts Cu's and Ag's filled d levels too high, so such a compound's gap is typically 0.6 to 1.1 eV too narrow, and can close."], "caution": "Some of these results are doubtful; see the notes after them.", "values": {"mean_surface_energy_J_per_m2": null, "ionisation_energy_eV": null, "electron_affinity_eV": null}, "structure": {"cell": {"a": 13.7, "b": 4.051, "c": 6.013, "beta": 115.65}, "sites": [["Ag", "2a", 0, 0, 0], ["Mg", "2a", 0.3271, 0, 0.3167], ["Ga", "2a", 0.6588, 0, 0.6695], ["Se", "2a", 0.1665, 0, 0.4377], ["Se", "2a", 0.4977, 0, 0.7179], ["Se", "2a", 0.8182, 0, 0.0538]], "relaxed_in": "r²SCAN+rVV10", "starting_structure": "a calculated one, made by putting other elements into a structure from the Materials Project or the Crystallography Open Database and relaxing it with the learned potential PET-OMat", "slab": {"atoms": 48, "thickness_A": 16.7, "surface_cell": {"a": 7.14, "b": 10.09, "gamma": 88.9}}}, "ground_state": {"method": "r²SCAN+rVV10", "program": "dft", "energy_above_hull_meV_per_atom": 37, "magnetic_order": "none"}, "notes_on_the_results": {"notes": ["As cut, the slab has an electric field inside, from a polar cut or from charge that passes between its sides, and it wasn't relaxed. Another termination of this face needn't have one. Such a field tilts a slab's levels, and makes its energy depend on its thickness. So its figures are unreliable, and none is given as a value.", "The cut breaks 2.8 Ag–Se (2.63 Å), 2.8 Ga–Se (2.40 to 2.49 Å) and 2.8 Mg–Se (2.53 to 2.54 Å) bonds per nm², for the two new faces together."], "on_the_method": {"known_error": "None applies, since it gives no value."}}, "run_times": {"this_property": ["The learned potential PET-OMat, first guess at the structure, which DFT may not use (6 atoms): 9 s on 4 vCPUs (AMD EPYC).", "The learned potential PET-OMat, screening and relaxations of candidate slabs, 5 runs (at most 128 atoms): from 34 s (1 face) to 3.2 min (15 faces) on 16 vCPUs, summing to 6.1 min.", "r²SCAN+rVV10 relaxation in a fixed cell (36 atoms, 8 k-points, cell with vacuum, 7 steps): 3.7 min on 4 vCPUs (Intel Xeon Platinum 8488C).", "r²SCAN+rVV10 relaxation in a fixed cell (54 atoms, 8 k-points, cell with vacuum, 5 steps): 85 s on 16 vCPUs (AMD EPYC).", "r²SCAN+rVV10 single point, 7 runs: from 14 s (6 atoms, 204 k-points) to 2.3 min (36 atoms, 15 k-points, cell with vacuum) on 4 vCPUs, summing to 5.5 min.", "r²SCAN+rVV10 single point, 15 runs: from 13 s (12 atoms, 112 k-points) to 3.0 min (48 atoms, 56 k-points, cell with vacuum) on 16 vCPUs (AMD EPYC), summing to 17 min.", "r²SCAN+rVV10 single point with band energies (54 atoms, 15 k-points, bands at 17 k-points, cell with vacuum): 2.3 min on 16 vCPUs (AMD EPYC).", "r²SCAN+rVV10 single point with band energies, 2 runs (6 atoms, 135 k-points, bands at 1 k-point): 16 s each on 4 vCPUs (AMD EPYC).", "HSE06 single point with band energies (6 atoms, 135 k-points, bands at 1 k-point): 48 s on 16 vCPUs (AMD EPYC).", "HSE06 single point (36 atoms, 6 k-points, cell with vacuum): 19 min on 16 vCPUs (AMD EPYC).", "Together these used 13 vCPU-hours.", "These runs were for 6 cuts of its faces together."]}}